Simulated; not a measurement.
{"formula": "YPd2F8", "space_group": "C2/m", "property": "altermagnetism and spin splitting", "method": {"name": "r²SCAN", "program": "dft", "known_error": "Its classing of a given order agreed with a second analysis for all 137 antiferromagnets in our tests, so it is as sure as the calculated order and structure."}, "notes": ["These values belong to the calculated collinear order, which may well not be the real one, and another order would have others.", "The remaining notes are on the crystal's structure and ground state.", "Without a U, r²SCAN can turn an insulating oxide or halide with moments into a metal.", "r²SCAN can give a metal moments that are too large, or that the real one lacks, and can choose the wrong order."], "values": {"is_altermagnet": false, "largest_spin_moment_within_a_sphere_μB": 0.3}, "structure": {"cell": {"a": 9.282, "b": 7.097, "c": 4.913, "beta": 99.37}, "sites": [["Y", "2a", 0, 0, 0], ["Pd", "4i", 0.3792, 0, 0.738], ["F", "4i", 0.1666, 0, 0.7388], ["F", "4i", 0.4099, 0, 0.2527], ["F", "8j", 0.1188, 0.2224, 0.2506]], "relaxed_in": "r²SCAN", "starting_structure": "a calculated one from the Alexandria database"}, "ground_state": {"method": "r²SCAN", "program": "dft", "energy_above_hull_meV_per_atom": 111, "magnetic_order": "antiferromagnetic"}, "notes_on_the_results": {"notes": ["In the calculated order, spins are opposed in all of the Pd–Pd pairs at 3.13 Å and in all at 3.49 Å. The real crystal's pattern can be another.", "It isn't an altermagnet, since an inversion takes one spin's atoms to the other's, which makes the two spins' bands the same at every k-point. None of the orders that were searched is one.", "The remaining notes are on the crystal's structure and ground state.", "The ground state's Fermi level lies about 0.5 eV below a gap of about 0.4 eV, with 1 hole between them for every 11 atoms."]}}